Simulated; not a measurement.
{"material": "amorphous AlLaO₃ on 4H-SiC", "family": "amorphous insulators on GaN and silicon carbide", "design": {"channel": "4H-SiC", "host": "La", "guest": "Al", "share": 0.5, "nitrogen": 0}, "what": "one periodic stack of amorphous AlLaO₃ and 4H-SiC(0001), with two interfaces", "formula": "Al20La20C120H24O72Si120", "method": "Quenched from the melt with the learned potential PET-MAD, and partly relaxed in r²SCAN with the channel's inner planes held. The barriers use this stack's line-up, HSE06 edges for the channel, and dielectric-dependent PBE0 edges for the vibrating glass. The channel is two mirrored halves, whose backs are capped with hydrogen and face each other across a gap.", "check_against_measurements": {"summary": "Barriers for holes were compared with 18 photoemission values from three groups, mostly of simple oxides on GaN. A change of insulator within one group's values was 0.63 eV off, against 1.03 eV for predicting no change, but among the metal oxides alone it was hardly better than predicting no change. Barriers for electrons failed the same check (1.6 eV off, no better than no change), and oxynitrides, the interface's own dipole and the other properties are unchecked.", "properties": {"barrier for holes": {"bar": "missed, with an error in a change of 0.63 eV, where 0.5 was allowed and predicting no change gives 1.03", "least_change_taken_as_resolved": "0.65 eV"}}, "failed": {"barrier for electrons": "an error in a change of 1.63 eV, against a bar of 0.50 and 1.60 for predicting no change"}}, "caveats": ["The hybrid's gaps of these glasses can miss those of real films by about 2 eV either way. Silica's is 9.9 eV against a measured 8.9 (Afanas'ev and Stesmans, 2000), and MgO's barriers on GaN are 2.3 eV for holes and 0.1 for electrons, against a measured 1.2 and 2.8 (Supardan and colleagues, 2019)."], "caution": "Some of these results are doubtful; see the notes after them.", "against_photoemission": "This very pair wasn't compared. In the check's Al₂O₃ on 4H-SiC, the insulator's conduction edge over the channel's valence edge is 0.82 eV below one group's measured value, and the barrier for holes is 0.71 eV above one group's measured value. In the check's Al₂Hf₂O₇ on 4H-SiC, the insulator's conduction edge over the channel's valence edge is 0.24 eV below one group's measured value, and the barrier for holes is 1.01 eV above one group's measured value. This design may miss by another amount.", "quench_ps": 13.8, "barriers_ev": {"electrons": 0.786, "holes": 2.226}, "r2scan_gap_at_one_k_point_ev": 2.562, "largest_force_left_ev_angstrom": 0.12, "structure_from_learned_potential": {"lattice_angstrom": [[9.228, 5.328, 0.0], [-9.228, 5.328, 0.0], [0.0, 0.0, 46.163]], "sites_fractional": [["Si", 0.0024, 0.5048, 0.5945], ["Si", 0.1743, 0.8413, 0.5953], ["Si", 0.0041, 0.005, 0.5926], ["Si", 0.1641, 0.3354, 0.5936], ["Si", 0.3355, 0.6666, 0.5942], ["Si", 0.3326, 0.1726, 0.5913], ["Si", 0.5001, 0.4998, 0.5924], ["Si", 0.6698, 0.8345, 0.5922], ["Si", 0.5062, 0.0054, 0.5926], ["Si", 0.6645, 0.3321, 0.593], ["Si", 0.8317, 0.6617, 0.595], ["Si", 0.834, 0.171, 0.594], ["C", 0.1707, 0.6716, 0.5813], ["C", 0.3374, 0.0055, 0.58], ["C", 0.1662, 0.1706, 0.5786], ["C", 0.3329, 0.5001, 0.58], ["C", 0.5013, 0.8346, 0.5803], ["C", 0.5018, 0.3359, 0.5792], ["C", 0.6686, 0.6665, 0.5797], ["C", 0.8352, 0.0031, 0.5804], ["C", 0.6689, 0.1696, 0.5791], ["C", 0.8329, 0.499, 0.5806], ["C", 0.0007, 0.8326, 0.5819], ["C", 0.0003, 0.337, 0.5803], ["Si", 0.1675, 0.6676, 0.5397], ["Si", 0.3338, 0.0006, 0.539], ["Si", 0.1663, 0.1675, 0.5384], ["Si", 0.3328, 0.4999, 0.539], ["Si", 0.4997, 0.8332, 0.5391], ["Si", 0.5005, 0.3339, 0.5385], ["Si", 0.6673, 0.6665, 0.5389], ["Si", 0.8336, 0.0008, 0.5391], ["Si", 0.6672, 0.1674, 0.5387], ["Si", 0.8333, 0.4998, 0.5393], ["Si", 1.0, 0.8326, 0.5398], ["Si", 1.0, 0.334, 0.5393], ["C", 0.1667, 0.5, 0.5256], ["C", 0.3333, 0.8333, 0.5256], ["C", 0.1667, 1.0, 0.5256], ["C", 0.3333, 0.3333, 0.5256], ["C", 0.5, 0.6667, 0.5256], ["C", 0.5, 0.1667, 0.5256], ["C", 0.6667, 0.5, 0.5256], ["C", 0.8333, 0.8333, 0.5256], ["C", 0.6667, 1.0, 0.5256], ["C", 0.8333, 0.3333, 0.5256], ["C", 0.0, 0.6667, 0.5256], ["C", 0.0, 0.1667, 0.5256], ["Si", 0.1667, 0.5, 0.4846], ["Si", 0.3333, 0.8333, 0.4846], ["Si", 0.1667, 1.0, 0.4846], ["Si", 0.3333, 0.3333, 0.4846], ["Si", 0.5, 0.6667, 0.4846], ["Si", 0.5, 0.1667, 0.4846], ["Si", 0.6667, 0.5, 0.4846], ["Si", 0.8333, 0.8333, 0.4846], ["Si", 0.6667, 1.0, 0.4846], ["Si", 0.8333, 0.3333, 0.4846], ["Si", 0.0, 0.6667, 0.4846], ["Si", 0.0, 0.1667, 0.4846], ["C", 0.1667, 0.6667, 0.4709], ["C", 0.3333, 0.0, 0.4709], ["C", 0.1667, 0.1667, 0.4709], ["C", 0.3333, 0.5, 0.4709], ["C", 0.5, 0.8333, 0.4709], ["C", 0.5, 0.3333, 0.4709], ["C", 0.6667, 0.6667, 0.4709], ["C", 0.8333, 0.0, 0.4709], ["C", 0.6667, 0.1667, 0.4709], ["C", 0.8333, 0.5, 0.4709], ["C", 0.0, 0.8333, 0.4709], ["C", 0.0, 0.3333, 0.4709], ["Si", 0.1667, 0.6667, 0.43], ["Si", 0.3333, 0.0, 0.43], ["Si", 0.1667, 0.1667, 0.43], ["Si", 0.3333, 0.5, 0.43], ["Si", 0.5, 0.8333, 0.43], ["Si", 0.5, 0.3333, 0.43], ["Si", 0.6667, 0.6667, 0.43], ["Si", 0.8333, 0.0, 0.43], ["Si", 0.6667, 0.1667, 0.43], ["Si", 0.8333, 0.5, 0.43], ["Si", 0.0, 0.8333, 0.43], ["Si", 0.0, 0.3333, 0.43], ["C", 1.0, 0.5, 0.4165], ["C", 0.1667, 0.8333, 0.4165], ["C", 0.0, 0.0, 0.4165], ["C", 0.1667, 0.3333, 0.4165], ["C", 0.3333, 0.6667, 0.4165], ["C", 0.3333, 0.1667, 0.4165], ["C", 0.5, 0.5, 0.4165], ["C", 0.6667, 0.8333, 0.4165], ["C", 0.5, 1.0, 0.4165], ["C", 0.6667, 0.3333, 0.4165], ["C", 0.8333, 0.6667, 0.4165], ["C", 0.8333, 0.1667, 0.4165], ["Si", 1.0, 0.5, 0.3755], ["Si", 0.1667, 0.8333, 0.3755], ["Si", 0.0, 0.0, 0.3755], ["Si", 0.1667, 0.3333, 0.3755], ["Si", 0.3333, 0.6667, 0.3755], ["Si", 0.3333, 0.1667, 0.3755], ["Si", 0.5, 0.5, 0.3755], ["Si", 0.6667, 0.8333, 0.3755], ["Si", 0.5, 1.0, 0.3755], ["Si", 0.6667, 0.3333, 0.3755], ["Si", 0.8333, 0.6667, 0.3755], ["Si", 0.8333, 0.1667, 0.3755], ["C", 0.1667, 0.6667, 0.3618], ["C", 0.3333, 0.0, 0.3618], ["C", 0.1667, 0.1667, 0.3618], ["C", 0.3333, 0.5, 0.3618], ["C", 0.5, 0.8333, 0.3618], ["C", 0.5, 0.3333, 0.3618], ["C", 0.6667, 0.6667, 0.3618], ["C", 0.8333, 0.0, 0.3618], ["C", 0.6667, 0.1667, 0.3618], ["C", 0.8333, 0.5, 0.3618], ["C", 0.0, 0.8333, 0.3618], ["C", 0.0, 0.3333, 0.3618], ["H", 0.1667, 0.6667, 0.3386], ["H", 0.3333, 0.0, 0.3386], ["H", 0.1667, 0.1667, 0.3386], ["H", 0.3333, 0.5, 0.3386], ["H", 0.5, 0.8333, 0.3386], ["H", 0.5, 0.3333, 0.3386], ["H", 0.6667, 0.6667, 0.3386], ["H", 0.8333, 0.0, 0.3386], ["H", 0.6667, 0.1667, 0.3386], ["H", 0.8333, 0.5, 0.3386], ["H", 0.0, 0.8333, 0.3386], ["H", 0.0, 0.3333, 0.3386], ["Si", 0.9984, 0.4978, 0.0025], ["Si", 0.1671, 0.8326, 0.0009], ["Si", 0.0038, 0.0013, 0.0001], ["Si", 0.1634, 0.332, 0.0001], ["Si", 0.3324, 0.6664, 0.9989], ["Si", 0.3317, 0.1663, 0.0011], ["Si", 0.4945, 0.4954, 0.9985], ["Si", 0.663, 0.8307, 0.9983], ["Si", 0.4999, 0.0002, 0.0011], ["Si", 0.667, 0.3334, 0.9984], ["Si", 0.8325, 0.6661, 0.9996], ["Si", 0.8312, 0.1635, 0.9997], ["C", 0.1667, 0.6659, 0.0137], ["C", 0.3332, 0.9997, 0.0142], ["C", 0.166, 0.1681, 0.0143], ["C", 0.3303, 0.499, 0.0127], ["C", 0.4994, 0.832, 0.0135], ["C", 0.5, 0.3329, 0.0131], ["C", 0.6634, 0.6647, 0.0121], ["C", 0.8321, 0.9965, 0.0121], ["C", 0.6671, 0.1668, 0.0133], ["C", 0.8319, 0.4999, 0.0137], ["C", 0.9997, 0.833, 0.0137], ["C", 0.997, 0.3295, 0.0143], ["Si", 0.1672, 0.6668, 0.0547], ["Si", 0.3334, 0.0001, 0.0549], ["Si", 0.1665, 0.1672, 0.0549], ["Si", 0.3329, 0.4999, 0.0541], ["Si", 0.5001, 0.8328, 0.0544], ["Si", 0.5003, 0.3336, 0.0542], ["Si", 0.6658, 0.6663, 0.0539], ["Si", 0.8328, 0.999, 0.0541], ["Si", 0.667, 0.1671, 0.0544], ["Si", 0.8325, 0.4999, 0.0546], ["Si", 0.9998, 0.8332, 0.0546], ["Si", 0.9994, 0.3322, 0.055], ["C", 0.1667, 0.5, 0.0681], ["C", 0.3333, 0.8333, 0.0681], ["C", 0.1667, 1.0, 0.0681], ["C", 0.3333, 0.3333, 0.0681], ["C", 0.5, 0.6667, 0.0681], ["C", 0.5, 0.1667, 0.0681], ["C", 0.6667, 0.5, 0.0681], ["C", 0.8333, 0.8333, 0.0681], ["C", 0.6667, 1.0, 0.0681], ["C", 0.8333, 0.3333, 0.0681], ["C", 0.0, 0.6667, 0.0681], ["C", 0.0, 0.1667, 0.0681], ["Si", 0.1667, 0.5, 0.1091], ["Si", 0.3333, 0.8333, 0.1091], ["Si", 0.1667, 1.0, 0.1091], ["Si", 0.3333, 0.3333, 0.1091], ["Si", 0.5, 0.6667, 0.1091], ["Si", 0.5, 0.1667, 0.1091], ["Si", 0.6667, 0.5, 0.1091], ["Si", 0.8333, 0.8333, 0.1091], ["Si", 0.6667, 1.0, 0.1091], ["Si", 0.8333, 0.3333, 0.1091], ["Si", 0.0, 0.6667, 0.1091], ["Si", 0.0, 0.1667, 0.1091], ["C", 0.1667, 0.6667, 0.1227], ["C", 0.3333, 0.0, 0.1227], ["C", 0.1667, 0.1667, 0.1227], ["C", 0.3333, 0.5, 0.1227], ["C", 0.5, 0.8333, 0.1227], ["C", 0.5, 0.3333, 0.1227], ["C", 0.6667, 0.6667, 0.1227], ["C", 0.8333, 0.0, 0.1227], ["C", 0.6667, 0.1667, 0.1227], ["C", 0.8333, 0.5, 0.1227], ["C", 0.0, 0.8333, 0.1227], ["C", 0.0, 0.3333, 0.1227], ["Si", 0.1667, 0.6667, 0.1636], ["Si", 0.3333, 0.0, 0.1636], ["Si", 0.1667, 0.1667, 0.1636], ["Si", 0.3333, 0.5, 0.1636], ["Si", 0.5, 0.8333, 0.1636], ["Si", 0.5, 0.3333, 0.1636], ["Si", 0.6667, 0.6667, 0.1636], ["Si", 0.8333, 0.0, 0.1636], ["Si", 0.6667, 0.1667, 0.1636], ["Si", 0.8333, 0.5, 0.1636], ["Si", 0.0, 0.8333, 0.1636], ["Si", 0.0, 0.3333, 0.1636], ["C", 1.0, 0.5, 0.1771], ["C", 0.1667, 0.8333, 0.1771], ["C", 0.0, 0.0, 0.1771], ["C", 0.1667, 0.3333, 0.1771], ["C", 0.3333, 0.6667, 0.1771], ["C", 0.3333, 0.1667, 0.1771], ["C", 0.5, 0.5, 0.1771], ["C", 0.6667, 0.8333, 0.1771], ["C", 0.5, 1.0, 0.1771], ["C", 0.6667, 0.3333, 0.1771], ["C", 0.8333, 0.6667, 0.1771], ["C", 0.8333, 0.1667, 0.1771], ["Si", 1.0, 0.5, 0.2182], ["Si", 0.1667, 0.8333, 0.2182], ["Si", 0.0, 0.0, 0.2182], ["Si", 0.1667, 0.3333, 0.2182], ["Si", 0.3333, 0.6667, 0.2182], ["Si", 0.3333, 0.1667, 0.2182], ["Si", 0.5, 0.5, 0.2182], ["Si", 0.6667, 0.8333, 0.2182], ["Si", 0.5, 1.0, 0.2182], ["Si", 0.6667, 0.3333, 0.2182], ["Si", 0.8333, 0.6667, 0.2182], ["Si", 0.8333, 0.1667, 0.2182], ["C", 0.1667, 0.6667, 0.2318], ["C", 0.3333, 0.0, 0.2318], ["C", 0.1667, 0.1667, 0.2318], ["C", 0.3333, 0.5, 0.2318], ["C", 0.5, 0.8333, 0.2318], ["C", 0.5, 0.3333, 0.2318], ["C", 0.6667, 0.6667, 0.2318], ["C", 0.8333, 0.0, 0.2318], ["C", 0.6667, 0.1667, 0.2318], ["C", 0.8333, 0.5, 0.2318], ["C", 0.0, 0.8333, 0.2318], ["C", 0.0, 0.3333, 0.2318], ["H", 0.1667, 0.6667, 0.255], ["H", 0.3333, 0.0, 0.255], ["H", 0.1667, 0.1667, 0.255], ["H", 0.3333, 0.5, 0.255], ["H", 0.5, 0.8333, 0.255], ["H", 0.5, 0.3333, 0.255], ["H", 0.6667, 0.6667, 0.255], ["H", 0.8333, 0.0, 0.255], ["H", 0.6667, 0.1667, 0.255], ["H", 0.8333, 0.5, 0.255], ["H", 0.0, 0.8333, 0.255], ["H", 0.0, 0.3333, 0.255], ["Al", 0.7338, 0.6315, 0.7698], ["O", 0.8204, 0.6429, 0.6309], ["O", 0.8058, 0.9597, 0.8345], ["O", 0.204, 0.8692, 0.6302], ["O", 0.0778, 0.9081, 0.8326], ["Al", 0.4758, 0.3162, 0.653], ["Al", 0.869, 0.9519, 0.7996], ["O", 0.8025, 0.5506, 0.8979], ["O", 0.9587, 0.5891, 0.8234], ["O", 0.3766, 0.0219, 0.8433], ["O", 0.0289, 0.8748, 0.92], ["O", 0.7271, 0.4681, 0.7767], ["La", 0.3023, 0.3101, 0.925], ["O", 0.7314, 0.8298, 0.8929], ["O", 0.6787, 0.107, 0.684], ["La", 0.1867, 0.923, 0.8801], ["La", 0.856, 0.8483, 0.6624], ["O", 0.1391, 0.6873, 0.8882], ["O", 0.7606, 0.9194, 0.7679], ["O", 0.3968, 0.2771, 0.739], ["O", 0.562, 0.6138, 0.7626], ["O", 0.3119, 0.7473, 0.759], ["La", 0.6543, 0.6145, 0.9283], ["La", 0.2788, 0.0879, 0.7065], ["O", 0.1532, 0.4455, 0.7695], ["Al", 0.1745, 0.1902, 0.6476], ["O", 0.3466, 0.8399, 0.6785], ["O", 0.8277, 0.3751, 0.6731], ["O", 0.6488, 0.8314, 0.9616], ["O", 0.3509, 0.6558, 0.6302], ["O", 0.568, 0.7044, 0.6792], ["Al", 0.4881, 0.8384, 0.948], ["La", 0.8976, 0.0087, 0.9217], ["Al", 0.1951, 0.5741, 0.7418], ["O", 0.9184, 0.6705, 0.6847], ["Al", 0.2585, 0.0371, 0.8185], ["O", 0.5231, 0.3495, 0.9111], ["La", 0.2194, 0.2652, 0.7731], ["O", 0.7588, 0.6734, 0.846], ["O", 0.8198, 0.1749, 0.6289], ["Al", 0.2776, 0.8919, 0.7547], ["O", 0.1374, 0.8559, 0.7301], ["Al", 0.8687, 0.9096, 0.7402], ["O", 0.3084, 0.0682, 0.9177], ["O", 0.2796, 0.0064, 0.782], ["Al", 0.923, 0.731, 0.8258], ["O", 0.8327, 0.6659, 0.9643], ["O", 0.0276, 0.5663, 0.7336], ["Al", 0.9844, 0.1219, 0.7055], ["Al", 0.9804, 0.6937, 0.721], ["Al", 0.8093, 0.2644, 0.7039], ["O", 0.5026, 0.994, 0.9655], ["Al", 0.7052, 0.7997, 0.8557], ["O", 0.9843, 0.2805, 0.7003], ["La", 0.0754, 0.2136, 0.8457], ["O", 0.5715, 0.019, 0.7946], ["O", 0.8569, 0.7762, 0.7942], ["O", 0.6709, 0.3325, 0.9635], ["O", 0.3265, 0.1979, 0.6264], ["O", 0.1458, 0.3293, 0.9639], ["Al", 0.3643, 0.9569, 0.6509], ["O", 0.483, 0.8746, 0.9115], ["La", 0.6306, 0.0705, 0.8423], ["La", 0.4834, 0.5005, 0.7114], ["La", 0.9455, 0.4488, 0.8677], ["O", 0.6649, 0.8159, 0.6278], ["La", 0.925, 0.421, 0.786], ["O", 0.0089, 0.5176, 0.6294], ["La", 0.5292, 0.8877, 0.7067], ["O", 0.2909, 0.5604, 0.7121], ["O", 0.8446, 0.1696, 0.9636], ["O", 0.4304, 0.0158, 0.7335], ["La", 0.1266, 0.4946, 0.6674], ["O", 0.8427, 0.7281, 0.7377], ["O", 0.0014, 0.486, 0.967], ["O", 0.2886, 0.2188, 0.8204], ["O", 0.1547, 0.3291, 0.6298], ["O", 0.4437, 0.5245, 0.8948], ["O", 0.0194, 0.1198, 0.7969], ["O", 0.1686, 0.8381, 0.9653], ["La", 0.9948, 0.6385, 0.9309], ["O", 0.0223, 0.0261, 0.6277], ["La", 0.3507, 0.6625, 0.8793], ["O", 0.0447, 0.0759, 0.7375], ["Al", 0.7976, 0.5185, 0.662], ["O", 0.5222, 0.0196, 0.6286], ["O", 0.6447, 0.3184, 0.6294], ["La", 0.568, 0.1719, 0.9255], ["O", 0.7601, 0.2603, 0.7398], ["O", 0.5318, 0.7647, 0.8413], ["O", 0.0958, 0.1403, 0.8923], ["O", 0.4998, 0.5, 0.6285], ["O", 0.3424, 0.6824, 0.9634], ["Al", 0.1746, 0.987, 0.9469], ["Al", 0.9904, 0.3337, 0.9499], ["O", 0.8677, 0.2721, 0.8277], ["La", 0.5984, 0.426, 0.8661], ["O", 0.1626, 0.4501, 0.8554], ["Al", 0.511, 0.6623, 0.6436], ["O", 0.6184, 0.4509, 0.6757], ["O", 0.9712, 0.345, 0.9133], ["O", 0.3145, 0.154, 0.966], ["O", 0.3245, 0.3119, 0.674], ["O", 0.4347, 0.1332, 0.6676], ["O", 0.6697, 0.2591, 0.8728], ["Al", 0.6888, 0.1899, 0.6496], ["O", 0.0264, 0.0102, 0.9646], ["La", 0.5154, 0.7824, 0.7893], ["La", 0.5582, 0.2055, 0.766], ["O", 0.0727, 0.0807, 0.6785], ["O", 0.4793, 0.4854, 0.9633], ["O", 0.8152, 0.9525, 0.7067]]}, "structure_after_r2scan": {"lattice_angstrom": [[9.228, 5.328, 0.0], [-9.228, 5.328, 0.0], [0.0, 0.0, 46.163]], "sites_fractional": [["Si", 0.9995, 0.5031, 0.5953], ["Si", 0.1739, 0.8401, 0.5953], ["Si", 0.0034, 0.0037, 0.5928], ["Si", 0.1637, 0.3332, 0.5942], ["Si", 0.3348, 0.6648, 0.5944], ["Si", 0.3326, 0.1701, 0.5913], ["Si", 0.4995, 0.4978, 0.5923], ["Si", 0.6692, 0.8329, 0.5924], ["Si", 0.506, 0.0029, 0.5921], ["Si", 0.6651, 0.3314, 0.5927], ["Si", 0.8312, 0.6607, 0.5945], ["Si", 0.8322, 0.1697, 0.5948], ["C", 0.1692, 0.6693, 0.5818], ["C", 0.3373, 0.0038, 0.5797], ["C", 0.1664, 0.1692, 0.5788], ["C", 0.3321, 0.4983, 0.5801], ["C", 0.5007, 0.8325, 0.5802], ["C", 0.5013, 0.3341, 0.5791], ["C", 0.6677, 0.6652, 0.5796], ["C", 0.8345, 0.0023, 0.5807], ["C", 0.6683, 0.1684, 0.579], ["C", 0.8327, 0.498, 0.5802], ["C", 0.0006, 0.832, 0.5818], ["C", 0.9999, 0.3359, 0.581], ["Si", 0.1672, 0.6671, 0.54], ["Si", 0.3339, 0.0005, 0.539], ["Si", 0.1663, 0.1674, 0.5386], ["Si", 0.3325, 0.4994, 0.5392], ["Si", 0.4997, 0.8328, 0.5391], ["Si", 0.5005, 0.3336, 0.5385], ["Si", 0.6671, 0.6662, 0.5389], ["Si", 0.8335, 0.0007, 0.5394], ["Si", 0.6672, 0.1672, 0.5387], ["Si", 0.8333, 0.4995, 0.5393], ["Si", 1.0, 0.8325, 0.5399], ["Si", 0.9999, 0.3339, 0.5397], ["C", 0.1667, 0.5, 0.5256], ["C", 0.3333, 0.8333, 0.5256], ["C", 0.1667, 1.0, 0.5256], ["C", 0.3333, 0.3333, 0.5256], ["C", 0.5, 0.6667, 0.5256], ["C", 0.5, 0.1667, 0.5256], ["C", 0.6667, 0.5, 0.5256], ["C", 0.8333, 0.8333, 0.5256], ["C", 0.6667, 1.0, 0.5256], ["C", 0.8333, 0.3333, 0.5256], ["C", 0.0, 0.6667, 0.5256], ["C", 0.0, 0.1667, 0.5256], ["Si", 0.1667, 0.5, 0.4846], ["Si", 0.3333, 0.8333, 0.4846], ["Si", 0.1667, 1.0, 0.4846], ["Si", 0.3333, 0.3333, 0.4846], ["Si", 0.5, 0.6667, 0.4846], ["Si", 0.5, 0.1667, 0.4846], ["Si", 0.6667, 0.5, 0.4846], ["Si", 0.8333, 0.8333, 0.4846], ["Si", 0.6667, 1.0, 0.4846], ["Si", 0.8333, 0.3333, 0.4846], ["Si", 0.0, 0.6667, 0.4846], ["Si", 0.0, 0.1667, 0.4846], ["C", 0.1667, 0.6667, 0.4709], ["C", 0.3333, 0.0, 0.4709], ["C", 0.1667, 0.1667, 0.4709], ["C", 0.3333, 0.5, 0.4709], ["C", 0.5, 0.8333, 0.4709], ["C", 0.5, 0.3333, 0.4709], ["C", 0.6667, 0.6667, 0.4709], ["C", 0.8333, 0.0, 0.4709], ["C", 0.6667, 0.1667, 0.4709], ["C", 0.8333, 0.5, 0.4709], ["C", 0.0, 0.8333, 0.4709], ["C", 0.0, 0.3333, 0.4709], ["Si", 0.1667, 0.6667, 0.43], ["Si", 0.3333, 0.0, 0.43], ["Si", 0.1667, 0.1667, 0.43], ["Si", 0.3333, 0.5, 0.43], ["Si", 0.5, 0.8333, 0.43], ["Si", 0.5, 0.3333, 0.43], ["Si", 0.6667, 0.6667, 0.43], ["Si", 0.8333, 0.0, 0.43], ["Si", 0.6667, 0.1667, 0.43], ["Si", 0.8333, 0.5, 0.43], ["Si", 0.0, 0.8333, 0.43], ["Si", 0.0, 0.3333, 0.43], ["C", 1.0, 0.5, 0.4165], ["C", 0.1667, 0.8333, 0.4165], ["C", 0.0, 0.0, 0.4165], ["C", 0.1667, 0.3333, 0.4165], ["C", 0.3333, 0.6667, 0.4165], ["C", 0.3333, 0.1667, 0.4165], ["C", 0.5, 0.5, 0.4165], ["C", 0.6667, 0.8333, 0.4165], ["C", 0.5, 1.0, 0.4165], ["C", 0.6667, 0.3333, 0.4165], ["C", 0.8333, 0.6667, 0.4165], ["C", 0.8333, 0.1667, 0.4165], ["Si", 1.0, 0.5, 0.3755], ["Si", 0.1667, 0.8333, 0.3755], ["Si", 0.0, 0.0, 0.3755], ["Si", 0.1667, 0.3333, 0.3755], ["Si", 0.3333, 0.6667, 0.3755], ["Si", 0.3333, 0.1667, 0.3755], ["Si", 0.5, 0.5, 0.3755], ["Si", 0.6667, 0.8333, 0.3755], ["Si", 0.5, 1.0, 0.3755], ["Si", 0.6667, 0.3333, 0.3755], ["Si", 0.8333, 0.6667, 0.3755], ["Si", 0.8333, 0.1667, 0.3755], ["C", 0.1667, 0.6667, 0.3618], ["C", 0.3333, 0.0, 0.3618], ["C", 0.1667, 0.1667, 0.3618], ["C", 0.3333, 0.5, 0.3618], ["C", 0.5, 0.8333, 0.3618], ["C", 0.5, 0.3333, 0.3618], ["C", 0.6667, 0.6667, 0.3618], ["C", 0.8333, 0.0, 0.3618], ["C", 0.6667, 0.1667, 0.3618], ["C", 0.8333, 0.5, 0.3618], ["C", 0.0, 0.8333, 0.3618], ["C", 0.0, 0.3333, 0.3618], ["H", 0.1667, 0.6667, 0.3386], ["H", 0.3333, 0.0, 0.3386], ["H", 0.1667, 0.1667, 0.3386], ["H", 0.3333, 0.5, 0.3386], ["H", 0.5, 0.8333, 0.3386], ["H", 0.5, 0.3333, 0.3386], ["H", 0.6667, 0.6667, 0.3386], ["H", 0.8333, 0.0, 0.3386], ["H", 0.6667, 0.1667, 0.3386], ["H", 0.8333, 0.5, 0.3386], ["H", 0.0, 0.8333, 0.3386], ["H", 0.0, 0.3333, 0.3386], ["Si", 0.9978, 0.4961, 0.002], ["Si", 0.1669, 0.8327, 0.0012], ["Si", 0.0036, 0.0014, 0.0002], ["Si", 0.1643, 0.332, 0.0007], ["Si", 0.3328, 0.667, 0.9989], ["Si", 0.3318, 0.1664, 0.0011], ["Si", 0.4946, 0.4944, 0.9988], ["Si", 0.6633, 0.8303, 0.9985], ["Si", 0.4997, 0.9998, 0.0013], ["Si", 0.6659, 0.3323, 0.9986], ["Si", 0.832, 0.6656, 0.9997], ["Si", 0.8304, 0.1623, 1.0], ["C", 0.1658, 0.6649, 0.0134], ["C", 0.3332, 0.9996, 0.0143], ["C", 0.1662, 0.1677, 0.0144], ["C", 0.3311, 0.4995, 0.0129], ["C", 0.4997, 0.832, 0.0137], ["C", 0.4997, 0.3322, 0.0133], ["C", 0.6633, 0.6642, 0.0123], ["C", 0.8321, 0.9961, 0.0123], ["C", 0.6668, 0.1663, 0.0135], ["C", 0.8321, 0.4992, 0.0135], ["C", 0.9992, 0.8328, 0.0137], ["C", 0.997, 0.3292, 0.0144], ["Si", 0.1668, 0.6665, 0.0545], ["Si", 0.3335, 0.0001, 0.0548], ["Si", 0.1666, 0.167, 0.0548], ["Si", 0.3331, 0.5001, 0.0541], ["Si", 0.5001, 0.8327, 0.0544], ["Si", 0.5001, 0.3332, 0.0542], ["Si", 0.6657, 0.6662, 0.0538], ["Si", 0.8328, 0.9988, 0.054], ["Si", 0.6669, 0.167, 0.0544], ["Si", 0.8326, 0.4997, 0.0544], ["Si", 0.9996, 0.8332, 0.0545], ["Si", 0.9992, 0.3322, 0.0549], ["C", 0.1667, 0.5, 0.0681], ["C", 0.3333, 0.8333, 0.0681], ["C", 0.1667, 1.0, 0.0681], ["C", 0.3333, 0.3333, 0.0681], ["C", 0.5, 0.6667, 0.0681], ["C", 0.5, 0.1667, 0.0681], ["C", 0.6667, 0.5, 0.0681], ["C", 0.8333, 0.8333, 0.0681], ["C", 0.6667, 1.0, 0.0681], ["C", 0.8333, 0.3333, 0.0681], ["C", 0.0, 0.6667, 0.0681], ["C", 0.0, 0.1667, 0.0681], ["Si", 0.1667, 0.5, 0.1091], ["Si", 0.3333, 0.8333, 0.1091], ["Si", 0.1667, 1.0, 0.1091], ["Si", 0.3333, 0.3333, 0.1091], ["Si", 0.5, 0.6667, 0.1091], ["Si", 0.5, 0.1667, 0.1091], ["Si", 0.6667, 0.5, 0.1091], ["Si", 0.8333, 0.8333, 0.1091], ["Si", 0.6667, 1.0, 0.1091], ["Si", 0.8333, 0.3333, 0.1091], ["Si", 0.0, 0.6667, 0.1091], ["Si", 0.0, 0.1667, 0.1091], ["C", 0.1667, 0.6667, 0.1227], ["C", 0.3333, 0.0, 0.1227], ["C", 0.1667, 0.1667, 0.1227], ["C", 0.3333, 0.5, 0.1227], ["C", 0.5, 0.8333, 0.1227], ["C", 0.5, 0.3333, 0.1227], ["C", 0.6667, 0.6667, 0.1227], ["C", 0.8333, 0.0, 0.1227], ["C", 0.6667, 0.1667, 0.1227], ["C", 0.8333, 0.5, 0.1227], ["C", 0.0, 0.8333, 0.1227], ["C", 0.0, 0.3333, 0.1227], ["Si", 0.1667, 0.6667, 0.1636], ["Si", 0.3333, 0.0, 0.1636], ["Si", 0.1667, 0.1667, 0.1636], ["Si", 0.3333, 0.5, 0.1636], ["Si", 0.5, 0.8333, 0.1636], ["Si", 0.5, 0.3333, 0.1636], ["Si", 0.6667, 0.6667, 0.1636], ["Si", 0.8333, 0.0, 0.1636], ["Si", 0.6667, 0.1667, 0.1636], ["Si", 0.8333, 0.5, 0.1636], ["Si", 0.0, 0.8333, 0.1636], ["Si", 0.0, 0.3333, 0.1636], ["C", 1.0, 0.5, 0.1771], ["C", 0.1667, 0.8333, 0.1771], ["C", 0.0, 0.0, 0.1771], ["C", 0.1667, 0.3333, 0.1771], ["C", 0.3333, 0.6667, 0.1771], ["C", 0.3333, 0.1667, 0.1771], ["C", 0.5, 0.5, 0.1771], ["C", 0.6667, 0.8333, 0.1771], ["C", 0.5, 1.0, 0.1771], ["C", 0.6667, 0.3333, 0.1771], ["C", 0.8333, 0.6667, 0.1771], ["C", 0.8333, 0.1667, 0.1771], ["Si", 1.0, 0.5, 0.2182], ["Si", 0.1667, 0.8333, 0.2182], ["Si", 0.0, 0.0, 0.2182], ["Si", 0.1667, 0.3333, 0.2182], ["Si", 0.3333, 0.6667, 0.2182], ["Si", 0.3333, 0.1667, 0.2182], ["Si", 0.5, 0.5, 0.2182], ["Si", 0.6667, 0.8333, 0.2182], ["Si", 0.5, 1.0, 0.2182], ["Si", 0.6667, 0.3333, 0.2182], ["Si", 0.8333, 0.6667, 0.2182], ["Si", 0.8333, 0.1667, 0.2182], ["C", 0.1667, 0.6667, 0.2318], ["C", 0.3333, 0.0, 0.2318], ["C", 0.1667, 0.1667, 0.2318], ["C", 0.3333, 0.5, 0.2318], ["C", 0.5, 0.8333, 0.2318], ["C", 0.5, 0.3333, 0.2318], ["C", 0.6667, 0.6667, 0.2318], ["C", 0.8333, 0.0, 0.2318], ["C", 0.6667, 0.1667, 0.2318], ["C", 0.8333, 0.5, 0.2318], ["C", 0.0, 0.8333, 0.2318], ["C", 0.0, 0.3333, 0.2318], ["H", 0.1667, 0.6667, 0.255], ["H", 0.3333, 0.0, 0.255], ["H", 0.1667, 0.1667, 0.255], ["H", 0.3333, 0.5, 0.255], ["H", 0.5, 0.8333, 0.255], ["H", 0.5, 0.3333, 0.255], ["H", 0.6667, 0.6667, 0.255], ["H", 0.8333, 0.0, 0.255], ["H", 0.6667, 0.1667, 0.255], ["H", 0.8333, 0.5, 0.255], ["H", 0.0, 0.8333, 0.255], ["H", 0.0, 0.3333, 0.255], ["Al", 0.7383, 0.6184, 0.7697], ["O", 0.8202, 0.6413, 0.6302], ["O", 0.8178, 0.9537, 0.8347], ["O", 0.2052, 0.8692, 0.63], ["O", 0.0837, 0.8961, 0.8314], ["Al", 0.4848, 0.3187, 0.6521], ["Al", 0.8753, 0.9424, 0.7995], ["O", 0.8092, 0.5372, 0.8985], ["O", 0.9582, 0.574, 0.8245], ["O", 0.3821, 0.0143, 0.844], ["O", 0.0291, 0.8743, 0.9206], ["O", 0.7292, 0.4548, 0.7783], ["La", 0.2954, 0.3148, 0.9249], ["O", 0.7313, 0.8255, 0.8929], ["O", 0.6815, 0.0943, 0.6844], ["La", 0.1833, 0.9261, 0.8803], ["La", 0.8582, 0.8393, 0.6619], ["O", 0.1418, 0.6855, 0.8891], ["O", 0.7668, 0.9081, 0.7678], ["O", 0.4025, 0.2659, 0.7381], ["O", 0.5678, 0.6033, 0.762], ["O", 0.3166, 0.7358, 0.7577], ["La", 0.6503, 0.609, 0.9283], ["La", 0.2902, 0.0775, 0.7051], ["O", 0.1568, 0.4356, 0.769], ["Al", 0.178, 0.1853, 0.6478], ["O", 0.3431, 0.8483, 0.6796], ["O", 0.8239, 0.3635, 0.6744], ["O", 0.6495, 0.8307, 0.9617], ["O", 0.3506, 0.6546, 0.6304], ["O", 0.5655, 0.6969, 0.6789], ["Al", 0.4912, 0.8396, 0.948], ["La", 0.8975, 0.0096, 0.9214], ["Al", 0.1978, 0.562, 0.7409], ["O", 0.9272, 0.6639, 0.6832], ["Al", 0.2653, 0.025, 0.818], ["O", 0.5159, 0.3529, 0.9074], ["La", 0.2234, 0.2521, 0.7721], ["O", 0.768, 0.6683, 0.8469], ["O", 0.8148, 0.1752, 0.6295], ["Al", 0.2816, 0.8806, 0.754], ["O", 0.1418, 0.8466, 0.7296], ["Al", 0.8744, 0.8961, 0.7401], ["O", 0.3078, 0.0653, 0.918], ["O", 0.2876, 0.9935, 0.7819], ["Al", 0.9277, 0.7197, 0.8256], ["O", 0.8316, 0.6654, 0.9643], ["O", 0.034, 0.555, 0.7304], ["Al", 0.9897, 0.1095, 0.7055], ["Al", 0.9866, 0.6844, 0.7196], ["Al", 0.811, 0.2512, 0.7044], ["O", 0.5033, 0.9936, 0.9657], ["Al", 0.714, 0.795, 0.8556], ["O", 0.9858, 0.2668, 0.7002], ["La", 0.0859, 0.21, 0.8446], ["O", 0.5806, 0.012, 0.7955], ["O", 0.8595, 0.7635, 0.7942], ["O", 0.667, 0.3294, 0.9636], ["O", 0.3289, 0.1922, 0.6267], ["O", 0.1474, 0.3288, 0.9647], ["Al", 0.3675, 0.9565, 0.65], ["O", 0.4922, 0.8865, 0.9118], ["La", 0.6348, 0.0578, 0.8434], ["La", 0.4882, 0.491, 0.7107], ["La", 0.9589, 0.4399, 0.8696], ["O", 0.6641, 0.8123, 0.6279], ["La", 0.9288, 0.4044, 0.7874], ["O", 0.9949, 0.5139, 0.6305], ["La", 0.5261, 0.8742, 0.7058], ["O", 0.291, 0.5471, 0.7109], ["O", 0.8431, 0.1665, 0.964], ["O", 0.4368, 0.0062, 0.7338], ["La", 0.1167, 0.4837, 0.6685], ["O", 0.8483, 0.7137, 0.7376], ["O", 0.9989, 0.4802, 0.9663], ["O", 0.2932, 0.2059, 0.8189], ["O", 0.1561, 0.3248, 0.6304], ["O", 0.4261, 0.5412, 0.9039], ["O", 0.0213, 0.1128, 0.796], ["O", 0.1692, 0.8402, 0.9657], ["La", 0.9994, 0.6445, 0.932], ["O", 0.0219, 0.0233, 0.6279], ["La", 0.3581, 0.6736, 0.8795], ["O", 0.0505, 0.063, 0.7373], ["Al", 0.8066, 0.5116, 0.6598], ["O", 0.5219, 0.0127, 0.6279], ["O", 0.6492, 0.3212, 0.6292], ["La", 0.5598, 0.1691, 0.9265], ["O", 0.7653, 0.2496, 0.7406], ["O", 0.5421, 0.7625, 0.8409], ["O", 0.0976, 0.1252, 0.8894], ["O", 0.4988, 0.4957, 0.6284], ["O", 0.3438, 0.6854, 0.9636], ["Al", 0.1748, 0.9888, 0.9473], ["Al", 0.9909, 0.3267, 0.9503], ["O", 0.8761, 0.2649, 0.8293], ["La", 0.6217, 0.4172, 0.8649], ["O", 0.1756, 0.4485, 0.8565], ["Al", 0.5101, 0.6582, 0.6434], ["O", 0.6279, 0.4541, 0.6748], ["O", 0.9817, 0.3138, 0.9133], ["O", 0.3151, 0.155, 0.9659], ["O", 0.3312, 0.3039, 0.674], ["O", 0.4599, 0.1393, 0.6663], ["O", 0.6797, 0.2452, 0.8748], ["Al", 0.6789, 0.1818, 0.651], ["O", 0.0266, 0.0118, 0.9645], ["La", 0.5215, 0.7743, 0.7886], ["La", 0.5624, 0.1955, 0.7661], ["O", 0.0809, 0.0716, 0.6785], ["O", 0.4807, 0.4823, 0.9636], ["O", 0.8211, 0.939, 0.7068]]}, "definitions": "The barrier for holes is the channel's valence edge less the insulator's, and that for electrons is the insulator's conduction edge less the channel's. By our own rule, the glass's valence edge passes over one filled level for every 20 anions, which in oxides usually puts it 0.2 to 0.7 eV under the highest, and with nitrogen can put it further. Its conduction edge passes over up to as many empty levels that are spread over fewer than ten atoms.", "notes_on_the_results": {"known_limit": "Against 12 measured cases on GaN and SiC, ten of this method's conduction edges were within about 0.8 eV, as often high as low. MgO's was about 3 eV too low, and that of an oxide of Al and Ti 1.5 eV too high. So a change in the barrier for electrons between insulators was no better than predicting none. "}, "run_times": ["r²SCAN and HSE06 on the channel's crystal (8 atoms): 8 s on 16 vCPUs (Intel Xeon).", "melt, quench and vibrations of the glass with PET-MAD, 6 runs (105 atoms): 854 to 948 s each on 4 vCPUs (Intel Xeon).", "r²SCAN relaxation of the glass in the DFT code, 6 runs (105 atoms): 147 to 746 s each on 16 vCPUs (AMD EPYC, Intel Xeon).", "levels of the glass in the DFT code, once with HSE06 and twice with dielectric-dependent PBE0, 6 runs (105 atoms): 318 to 396 s each on 16 vCPUs (AMD EPYC, Intel Xeon).", "melt and quench of the insulator on the channel with PET-MAD, 10 runs (280 atoms): 1,073 to 2,052 s each on 16 vCPUs (AMD EPYC, Intel Xeon).", "r²SCAN relaxation of the stack in the DFT code, 10 runs (376 atoms): 181 to 873 s each on 16 vCPUs (AMD EPYC, Intel Xeon)."]}